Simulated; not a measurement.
{"formula": "NiRh2Pt9", "space_group": "P4/mmm", "property": "orbital make-up of the electronic states", "method": {"name": "r²SCAN, with Löwdin's projections of the states", "program": "our DFT code", "known_error": "In our tests on 61 crystals, our DFT code and VASP agreed within 0.05 eV on a centre and 1 point on a share nine times in ten, but another choice of orbitals often changes a share by 10 to 60% of itself, and typically moves a centre by 0.1 eV, or by 0.3 for an early metal's d and 0.7 for a metal's p."}, "notes": ["Our DFT code projects the states on free atoms' orbitals, made orthogonal by Löwdin's method, and our own script averages over energy, so counts and shares are approximate.", "A shell's centre is the mean energy of the middle 80% of its filled states, over all its element's atoms, and its marks are the means around their 10% and 90% points. Its count includes its share of the bonds, so a formally empty shell has one too.", "Energies are from the Fermi level, and states are counted down to −12 eV. A shell may have gaps between its marks, so its centre is a mean and needn't be a level. Weight in a distant band can pull a mark far out, and the centre too.", "Densities of states are of both spins, and are converged to about 5%, except beside narrow peaks and in dips. Those at the Fermi level are averaged over about 0.1 eV, so beside a steep edge they take in its tail.", "The rest of the states lies in shells that aren't named, such as most elements' outer s, or in no orbital, as between the atoms. Most metals' empty p shells aren't projected on, so their neighbours' counts and shares take in part of that weight.", "These states are calculated without spin–orbit coupling, which would split Pt 5d.", "The remaining notes are on the crystal's structure and ground state.", "The magnetic orders were compared without spin–orbit coupling, which is strong on Rh, and can change which is lowest.", "r²SCAN can give a metal moments that are too large, or that the real one lacks, and can choose the wrong order."], "values": {"filled_shells": {"Ni 3d": {"electrons_per_atom": 8.7, "centre_eV": -2.1, "lower_mark_eV": -4.3, "upper_mark_eV": -0.5}, "Rh 4d": {"electrons_per_atom": 8.2, "centre_eV": -2.65, "lower_mark_eV": -5.8, "upper_mark_eV": -0.4}, "Pt 5d": {"electrons_per_atom": 8.9, "centre_eV": -3.61, "lower_mark_eV": -6.2, "upper_mark_eV": -0.8}}, "states_at_the_fermi_level_per_eV_per_atom": 1.19, "mean_states_per_eV_per_atom_in_ranges_from_the_fermi_level": {"−1.5 to 0 eV": 1.29, "−0.3 to 0 eV": 1.35, "0 to 0.3 eV": 1.15, "0 to 1.5 eV": 0.67}, "shares_at_the_fermi_level_percent": {"Pt 5d": 63, "Rh 4d": 21, "Ni 3d": 10, "the rest": 5}, "states_at_the_fermi_level_per_eV_per_atom_of_its_element": {"Ni 3d": 1.45, "Rh 4d": 1.5, "Pt 5d": 1.0}}, "structure": {"cell": {"a": 3.889, "c": 11.72}, "sites": [["Ni", "1a", 0, 0, 0], ["Rh", "2g", 0, 0, 0.3308], ["Pt", "1c", 0.5, 0.5, 0], ["Pt", "2e", 0, 0.5, 0.5], ["Pt", "2h", 0.5, 0.5, 0.3312], ["Pt", "4i", 0, 0.5, 0.1626]], "relaxed_in": "r²SCAN", "starting_structure": "a calculated one from the Alexandria database"}, "ground_state": {"method": "r²SCAN", "program": "our DFT code", "energy_above_hull_meV_per_atom": 11, "magnetic_order": "ferromagnetic"}, "notes_on_the_results": {"notes": ["Within 1.5 eV of the Fermi level the density of states, per eV and atom and averaged over about 0.1 eV, is highest (1.44) at −0.35 eV. Within 1.5 eV of the Fermi level it is lowest (0.28) at the upper end of that range."]}, "run_times": {"this_property": ["Our DFT code, r²SCAN single point with density of states (12 atoms, 243 k-points, 1,734-point k-mesh for the density of states, spin-polarised): 49 s on 16 vCPUs (AMD EPYC)."]}}